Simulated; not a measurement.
{"formula": "Al2Se3", "space_group": "Cc", "property": "Pockels effect", "method": {"name": "r²SCAN perturbation theory for χ⁽²⁾, the Raman tensors and the Born charges, and r²SCAN+rVV10 finite displacements for the vibrations at Γ, in a clamped cell at 0 K and at low optical frequency", "program": "The DFT code, with our own scripts for combining those by Veithen, Gonze and Ghosez's formula", "known_error": "In our tests on ten bulk crystals with gaps over 1.5 eV in r²SCAN, a main entry was typically 16% from the measured one and 0.6 to 1.3 times it, but three or four times off against films of AlN and GaN, and other entries were rougher."}, "notes": ["r is in Voigt's notation, with x along a, y along b and z normal to both. Symmetry gives the entries that aren't listed, and all change sign in the inverted crystal.", "Each largest value is over all polarisations of the light and directions of the field. The field's sense, which isn't given, is the one that makes r positive, and its parts' signs follow that.", "A field E changes the refractive index n by −n³rE/2.", "The electrons' and the ions' parts are given for the six largest entries only.", "The remaining notes are on the crystal's structure and ground state.", "A crystal with this formula and space group has been made, but this one began from another, predicted structure, and needn't have the same arrangement of atoms.", "The gap in r²SCAN+rVV10 is typically 20 to 30% too narrow, by our tests."], "caution": "The crystal's structure or ground state is in some doubt; see the notes after the results.", "structure": {"cell": {"a": 6.68, "b": 11.725, "c": 6.656, "beta": 108.64}, "sites": [["Al", "4a", 0, 0.0847, 0], ["Al", "4a", 0.0314, 0.2525, 0.5026], ["Se", "4a", 0.1352, 0.4152, 0.3644], ["Se", "4a", 0.1457, 0.2542, 0.8877], ["Se", "4a", 0.1586, 0.0792, 0.3837]], "relaxed_in": "r²SCAN+rVV10", "starting_structure": "a calculated one from the Alexandria database"}, "values": {"largest_r_pm_per_V": 3.44, "largest_n3r_pm_per_V": 45.0, "largest_n3r_over_the_permittivity_along_the_field_pm_per_V": 5.19, "of_the_largest_r": {"light_polarised": "at θ = 3° from z and φ = 0° from x", "field": "at θ = 2° from z and φ = 180° from x", "electrons_part_pm_per_V": 2.48, "ions_part_pm_per_V": 0.96, "clamped_permittivity_along_the_field": 8.74, "vibrations_that_give_most": [{"frequency_cm-1": 66, "part_pm_per_V": 0.77, "kinetic_energy": "88% on Se and 12% on Al"}, {"frequency_cm-1": 90, "part_pm_per_V": 0.41, "kinetic_energy": "87% on Se and 13% on Al"}, {"frequency_cm-1": 158, "part_pm_per_V": 0.36, "kinetic_energy": "92% on Se"}]}, "of_the_largest_n3r_over_the_permittivity": {"light_polarised": "at θ = 1° from z and φ = 0° from x", "field": "at θ = 7° from z and φ = 0° from x", "refractive_index": 2.357, "r_pm_per_V": 3.4, "electrons_part_pm_per_V": 2.48, "ions_part_pm_per_V": 0.93, "clamped_permittivity_along_the_field": 8.58, "vibrations_that_give_most": [{"frequency_cm-1": 66, "part_pm_per_V": 0.75, "kinetic_energy": "88% on Se and 12% on Al"}, {"frequency_cm-1": 90, "part_pm_per_V": 0.38, "kinetic_energy": "87% on Se and 13% on Al"}]}, "r_pm_per_V": {"r33": -3.43, "r21": -1.9, "r62": -1.81, "r23": 1.78, "r11": 1.5, "r42": 1.27, "r13": 0.98, "r51": 0.83, "r53": -0.22, "r31": 0.03}, "electrons_parts_pm_per_V": {"r33": -2.47, "r21": -1.73, "r62": -1.7, "r23": 1.09, "r11": 1.62, "r42": 1.05}, "ions_parts_pm_per_V": {"r33": -0.96, "r21": -0.18, "r62": -0.11, "r23": 0.69, "r11": -0.13, "r42": 0.22}, "refractive_indices_for_light_polarised": {"at θ = 59° from z and φ = 0° from x": 2.334, "along b": 2.335, "at θ = 31° from z and φ = 180° from x": 2.367}}, "ground_state": {"method": "r²SCAN+rVV10", "program": "dft", "energy_above_hull_meV_per_atom": 5, "magnetic_order": "none"}, "notes_on_the_results": {"notes": ["The electrons' response keeps r²SCAN's own gap, which is about 2.5 eV on its k-mesh, though a mesh can miss the band edges. The cell is clamped, as above its acoustic resonances, so the part that a piezoelectric strain adds is left out.", "The product n³r is largest for about the same light and field as r.", "The remaining notes are on the crystal's structure and ground state.", "The crystal lies 5 meV per atom above another structure of this formula, one built by analogy with a form of GaCrSe₃, in space group Pnma."]}, "run_times": {"this_property": ["r²SCAN DFPT Raman tensors and χ⁽²⁾ with their ground state (10 atoms, 4×4×4 k-mesh, 6×6×6 k-mesh for the density and further k-points of its own for the field's response): 7.1 min on 16 vCPUs (Intel Xeon).", "r²SCAN+rVV10 finite-difference Γ-point phonons with their ground state (10 atoms, 4×4×4 k-mesh): 3.7 min on 16 vCPUs (Intel Xeon).", "r²SCAN DFPT permittivity and Born charges with their ground state (10 atoms, 4×4×4 k-mesh, further k-points of its own for the field's response): 52 s on 16 vCPUs (Intel Xeon).", "Together these used 3.1 vCPU-hours."]}}